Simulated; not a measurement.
{"formula": "CaPtO3", "space_group": "P6_322", "property": "band gap under pressure", "method": {"name": "r²SCAN, from cells of slightly less and more volume with the shape and atoms relaxed, at 0 K", "program": "dft", "known_error": "In our tests of r²SCAN on nine mostly stiff crystals without moments, the gap's dE/d ln V was on average 1.0 eV from the measured one and its dE/dP 7 meV per GPa, though a soft crystal's error per GPa can be many times that."}, "notes": ["The slopes leave out spin–orbit coupling, which can change them.", "The remaining notes are on the crystal's structure and ground state.", "In our tests on compounds of Rh, Ir, Pd, Pt or Au with oxygen or a halogen, the gap in r²SCAN was typically 30 to 50% narrower than HSE06's, which may itself be too wide.", "With spin–orbit coupling a gap in r²SCAN is usually too narrow, so it needn't be nearer the real one than the gap without."], "values": {"gap_slope_with_pressure_meV_per_GPa": 11.7, "gap_slope_with_log_volume_eV": -1.17, "least_direct_gap_slope_with_log_volume_eV": -1.05, "hydrostatic_bulk_modulus_GPa": 101}, "structure": {"cell": {"a": 5.369, "c": 5.508}, "sites": [["Ca", "2c", "1/3", "2/3", 0.25], ["Pt", "2b", 0, 0, 0.25], ["O", "6g", 0.722, 0, 0]], "relaxed_in": "r²SCAN", "starting_structure": "a calculated one from the Alexandria database"}, "ground_state": {"method": "r²SCAN", "program": "dft", "energy_above_hull_meV_per_atom": 82, "band_gap_eV": 2.4, "band_gap_with_spin_orbit_eV": 2.18, "magnetic_order": "none"}, "notes_on_the_results": {"notes": ["With 2% less and more volume (steps of 0.02 in ln V), and the shape and atoms relaxed, the pressure changes by +2.10 and −1.92 GPa, which is a bulk modulus of 101 GPa. Each 1% of volume changes a by 0.44% and c by 0.11%.", "The r²SCAN gap changes by +24 meV when squeezed and by −23 meV when stretched, so dE/d ln V is −1.17 eV and dE/dP is 11.7 meV per GPa.", "The least direct gap changes by +21 meV when squeezed and by −21 meV when stretched, so its dE/d ln V is −1.05 eV and its dE/dP is 10.5 meV per GPa.", "The remaining notes are on the crystal's structure and ground state.", "The crystal lies 82 meV per atom above another structure of this formula, a measured one (COD 9010961) in space group Cmcm."]}, "run_times": {"this_property": ["r²SCAN relaxation in a fixed cell, 5 runs (10 atoms, 7×7×7 k-mesh): from 16 s (1 step) to 57 s (3 steps) on 4 vCPUs (Intel Xeon), summing to 3.0 min.", "r²SCAN single point with band energies, 3 runs (10 atoms): from 10 s (5×5×5 k-mesh, bands at 32 k-points) to 11 s (100 k-points, bands at 40 k-points) on 4 vCPUs (Intel Xeon), summing to 31 s.", "Together these used 14 vCPU-minutes."]}}